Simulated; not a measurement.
{"formula": "AgMg2AlSe4", "space_group": "I-42m", "property": "point defect", "of": {"defect": "Sr on Ag's site"}, "method": {"name": "HSE06 supercell at one k-point, with the atoms held where r²SCAN+rVV10 left them after a search in PBEsol, and corrected for its size", "program": "VASP 6.6.1, with our DFT code for the band gap and the permittivities, and pydefect 0.10.1 for the correction", "known_error": "Twenty donors' levels were 0.13 eV from measured ones on average, but the eight deeper than 0.1 eV were 0.3 off and the worst 1.2."}, "notes": ["Charges from +1 to −1 were calculated, in a supercell of 48 atoms whose images lie 11.0 Å apart. There, at one mean-value k-point, away from Γ, VASP relaxed eleven defect structures with PBEsol, and then, with r²SCAN+rVV10, the best at each charge that the defect held. A relaxation stops, often at its first step in the second functional, once it is predicted to gain under 4 meV more in the first or 8 meV in the second, and that gain is counted. One that runs out of steps may have up to 50 meV left. The size correction (after Kumagai and Oba) uses a static permittivity of 7.2 to 7.4 by axis.", "Only the nearest neighbours are listed, so longer bonds may be left out.", "The remaining notes are on the crystal's structure and ground state.", "r²SCAN+rVV10 puts Cu's and Ag's filled d levels too high, so such a compound's gap is typically 0.6 to 1.1 eV too narrow, and can close."], "caution": "Some of these results are doubtful; see the notes after them.", "structure": {"cell": {"a": 5.972, "c": 11.287}, "sites": [["Ag", "2a", 0, 0, 0], ["Mg", "4d", 0, 0.5, 0.25], ["Al", "2b", 0, 0, 0.5], ["Se", "8i", 0.2305, 0.2305, 0.3775]], "relaxed_in": "r²SCAN+rVV10", "starting_structure": "a calculated one from the Alexandria database"}, "values": {"host_band_gap_eV": 2.91, "stable_charges": [1, 0], "transition_levels": [{"charges": "+1/0", "above_valence_band_eV": 2.86, "below_conduction_band_eV": 0.05, "kind": "shallow donor"}]}, "ground_state": {"method": "r²SCAN+rVV10", "program": "our DFT code", "energy_above_hull_meV_per_atom": 10, "magnetic_order": "none"}, "notes_on_the_results": {"notes": ["VASP then ran HSE06 on three of the defect's structures and on the perfect cell, with the atoms held. Those are the states that were stable in r²SCAN or might become so, and the hybrid hasn't tested any other charge. The valence-band top is the perfect cell's highest level, moved by r²SCAN's step from its k-point to the true top, and the gap of 2.9 eV is HSE06's by our DFT code.", "As the Fermi level rises through the gap, the defect's charge goes from +1 to 0. (+1/0) is shallow: no deeper state of its electron was found, and a hydrogen-like model with a calculated band mass of 0.2 free-electron masses binds it by roughly 0.05 eV. No negative state was found to be stable in the gap.", "Counting from the valence-band top, the study from r²SCAN+rVV10's energies, in the same gap, has (+1/0) shallow, about 0.05 eV from the conduction-band bottom by a hydrogen-like model.", "At a charge of +1, it has 4 Se at 2.91 Å, where Ag had 4 Se at 2.66 Å.", "At a charge of −1 the extra electrons spread widely from each of the search's usual starting structures that settled in PBEsol, whose conduction band lies too low. So four distorted starting structures were relaxed again at a k-point where that band lies 0.64 eV higher. The lowest structure that kept those electrons localised was relaxed in r²SCAN+rVV10 at the usual k-point, and kept them there too.", "A shallow level's depth isn't the hybrid's own, since the model takes its mass and permittivity from the study in r²SCAN. HSE06 often makes so wide a gap too narrow, by a few tenths of an eV or, in the widest, by over 2 eV, so levels may lie further from one edge or both than is given, and one just inside the true gap may be missed."]}, "run_times": {"this_property": ["Our DFT code, r²SCAN single point, 2 runs (8 atoms): 6 s (75 k-points) and 15 s (200 k-points) on 4 vCPUs (Intel Xeon).", "Our DFT code, r²SCAN single point with band energies, 3 runs (8 atoms): from 6 s (75 k-points, bands at 10 k-points) to 13 s (75 k-points, bands at 50 k-points) on 4 vCPUs (Intel Xeon), summing to 28 s.", "Our DFT code, HSE06 single point with band energies (8 atoms, 75 k-points, bands at 1 k-point): 47 s on 16 vCPUs (AMD EPYC).", "Our DFT code, r²SCAN DFPT Γ-point phonons, permittivity and Born charges with their ground state (8 atoms, 75 k-points, further k-points of its own for the field's response): 67 s on 4 vCPUs (Intel Xeon 6975P-C).", "pydefect, finite-size charge corrections, 12 runs: 2 to 4 s each on 4 vCPUs, summing to 33 s.", "Its runs, timed or not, include those on the perfect crystal, and the semilocal search for the defect's structures."]}}